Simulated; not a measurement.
{"formula": "NiAlCr4S8", "space_group": "F-43m", "property": "relaxed structure and formation energy", "method": {"name": "r²SCAN", "program": "dft", "known_error": "On compounds other than oxides and halides in our tests, it missed measured formation enthalpies by 0.06 eV per atom and volumes by 1.6% on average. Its competing phases and elements may have used any of our builds. Put on one zero, their energies agreed within 0.13 meV per atom in nine of ten, but about one magnetic run in fifty ended in another state."}, "notes": ["A learned potential took the relaxation's first steps, and DFT finished it. No distortion of lower symmetry was looked for, except any that an order of spins or orbitals brings, so the crystal may be unstable against one.", "The hull is built from a list of measured and predicted phases of these elements, in the same method. Most of those were relaxed by a learned potential and then loosely by DFT, which in a few left the potential's cell as it was.", "In our tests the cohesive energies of 22 transition metals missed by 0.4 eV per atom on average, and a compound carries its elements' errors in proportion.", "A label such as S1 counts that element's sites, in the structure's order.", "Our list of phases has no other structure of this formula, so none was compared.", "Its gap is called direct or indirect in the zone of the magnetic cell, which is twice as large as the crystal's primitive cell and folds its bands.", "r²SCAN's large moments can open a gap in a chalcogenide or pnictide of Fe, Co or Ni that is really a metal, as FeSe is, though a real gap may also be over twice as wide.", "r²SCAN can choose the wrong magnetic order, or give one to a crystal that really has none."], "values": {"formation_energy_eV_per_atom": -1.047, "energy_above_hull_meV_per_atom": 0, "cohesive_energy_eV_per_atom": 4.32, "band_gap_eV": 0.77, "gap_is_direct": false, "least_direct_gap_eV": 0.87, "density_g_per_cm3": 3.78, "volume_Å3_per_atom": 17.26, "magnetic_order": "antiferromagnetic", "kind_of_order_is_decided_in_this_method": true, "net_moment_μB_per_formula_unit": 0.0, "dimensions_of_bonding": 3, "is_polar": false, "nearest_neighbours_Å": {"Ni–S": 2.23, "Al–S": 2.27, "Cr–S": 2.37}, "neighbours": {"Ni": "4 S at 2.23 Å [NiS₄ tetrahedron]", "Al": "4 S at 2.27 Å [AlS₄ tetrahedron]", "Cr": "6 S (3 at 2.37 and 3 at 2.45 Å) [CrS₆ octahedron, angles 84 to 93°]", "S1": "1 Al at 2.27 Å and 3 Cr at 2.45 Å", "S2": "1 Ni at 2.23 Å and 3 Cr at 2.37 Å"}, "shortest_distances_of_other_pairs_Å": {"Cr–Cr": 3.35}, "lowest_mixture_of_other_formulas": [{"formula": "NiAl2Cr3S8", "space_group": "R3m", "share_of_atoms": 0.5, "formation_energy_eV_per_atom": -1.072, "structure_is_by_analogy": true}, {"formula": "Cr2S3", "space_group": "R-3", "share_of_atoms": 0.357, "formation_energy_eV_per_atom": -1.044, "structure_is_from": "the Materials Project"}, {"formula": "NiCr2S4", "space_group": "I4_1md", "share_of_atoms": 0.125, "formation_energy_eV_per_atom": -0.9, "structure_is_from": "our own calculations"}, {"formula": "Ni", "share_of_atoms": 0.018}], "energy_above_that_mixture_meV_per_atom": -25}, "structure": {"cell": {"a": 9.886}, "sites": [["Ni", "4a", 0, 0, 0], ["Al", "4c", 0.25, 0.25, 0.25], ["Cr", "16e", 0.6303, 0.6303, 0.6303], ["S", "16e", 0.3828, 0.3828, 0.3828], ["S", "16e", 0.8699, 0.8699, 0.8699]], "relaxed_in": "r²SCAN", "before_relaxation": {"source": "a guess, made by putting other elements into another crystal's structure, and relaxing or resizing it with learned potentials", "space_group": "F-43m", "cell": {"a": 9.89}, "sites": [["Ni", "4a", 0, 0, 0], ["Al", "4c", 0.25, 0.25, 0.25], ["Cr", "16e", 0.6284, 0.6284, 0.6284], ["S", "16e", 0.3821, 0.3821, 0.3821], ["S", "16e", 0.8687, 0.8687, 0.8687]]}}, "notes_on_the_results": {"notes": ["Through its 4 S, Ni shares corners with 12 Cr. Through its 4 S, Al shares corners with 12 Cr. Through its 6 S, Cr shares edges with 6 Cr, and corners with 3 Ni and 3 Al.", "The formation energy is relative to ferromagnetic fcc Ni, fcc Al, antiferromagnetic bcc Cr and orthorhombic S₈.", "The NiCr₂S₄ in the mixture lies 10 meV per atom below a measured form, which is in space group C2/m (COD 1008079).", "The relaxed crystal is itself among the listed phases, one built by analogy with a form of CuAlCr₄S₈.", "In its magnetic order, a distortion strains the crystal by up to 1.9% and shifts atoms by up to 0.08 Å, which is averaged out in the structure that is given. Before that averaging, Cr has 6 S at 2.36 to 2.46 Å."]}, "run_times": {"relaxation_and_ground_state": ["The learned potential PET-OMat, first guess at the structure, which DFT may not use (14 atoms): 13 s on 4 vCPUs (AMD EPYC).", "r²SCAN single point, 4 runs (14 atoms, spin-polarised): from 18 s (4×4×4 k-mesh) to 43 s (7×7×7 k-mesh) on 4 vCPUs (AMD EPYC), summing to 1.7 min.", "r²SCAN relaxation (14 atoms, 6×6×6 k-mesh, spin-polarised, 5 steps): 61 s on 16 vCPUs (AMD EPYC).", "r²SCAN single point (14 atoms, 6×6×6 k-mesh, light settings): 8 s on 4 vCPUs (AMD EPYC).", "r²SCAN single point, 14 runs (spin-polarised): from 10 s (28 atoms, 108 k-points, light settings) to 33 s (28 atoms, 96 k-points) on 16 vCPUs (AMD EPYC), summing to 4.4 min.", "r²SCAN relaxation, 4 runs (spin-polarised): from 10 s (14 atoms, 4×4×4 k-mesh, 6 steps) to 56 s (28 atoms, 96 k-points, 5 steps) on 16 vCPUs (AMD EPYC), summing to 1.9 min.", "r²SCAN single point with band energies, 3 runs (28 atoms, 96 k-points, spin-polarised): from 22 s (bands at 6 k-points) to 46 s (bands at 39 k-points) on 16 vCPUs (AMD EPYC), summing to 97 s.", "Together these used 2.5 vCPU-hours."]}}